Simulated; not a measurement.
{"formula": "MgZn6Ga8", "space_group": "R-3", "property": "electric field gradients and quadrupole couplings", "method": {"name": "r²SCAN", "program": "dft", "known_error": "In our tests on 74 crystals, 83 quadrupole couplings of various elements lay typically 10% from the measured ones, and within 25% four times in five, though small ones can be far off."}, "notes": ["The gradients are for atoms at rest. Vzz is the tensor's principal value of largest size. A coupling is the size of eQVzz/h, for the isotope's tabulated quadrupole moment Q (Stone, IAEA, INDC(NDS)-0833, 2021). A site's number counts its element's sites in the structure's order."], "caution": "Some of these results are doubtful; see the notes after them.", "structure": {"cell": {"a": 7.391, "c": 17.105}, "sites": [["Mg", "3a", 0, 0, 0], ["Zn", "18f", 0.0247, 0.3651, 0.932], ["Ga", "6c", 0, 0, 0.3483], ["Ga", "18f", 0.0191, 0.3253, 0.1124]], "relaxed_in": "r²SCAN", "starting_structure": "a calculated one from the Alexandria database"}, "values": {"sites": {"Mg": {"Vzz_1e21_V_per_m2": 0.67, "asymmetry": 0.0, "isotope": "25Mg", "quadrupole_coupling_size_MHz": 3.22, "highest_NQR_line_MHz": 0.967}, "Zn": {"Vzz_1e21_V_per_m2": 2.68, "asymmetry": 0.78, "isotope": "67Zn", "quadrupole_coupling_size_MHz": 7.9, "highest_NQR_line_MHz": 2.17}, "Ga1": {"Vzz_1e21_V_per_m2": 2.35, "asymmetry": 0.0, "Vzz_axis": "along c", "isotope": "69Ga", "quadrupole_coupling_size_MHz": 9.73, "highest_NQR_line_MHz": 4.86}, "Ga2": {"Vzz_1e21_V_per_m2": 2.17, "asymmetry": 0.54, "Vzz_axis": "at 54° to its shortest bond (to Zn)", "isotope": "69Ga", "quadrupole_coupling_size_MHz": 8.99, "highest_NQR_line_MHz": 4.71}}}, "ground_state": {"method": "r²SCAN", "program": "dft", "energy_above_hull_meV_per_atom": 129, "magnetic_order": "none"}, "notes_on_the_results": {"notes": ["By Löwdin's projections, Ga1's p orbital along the axis of Vzz holds 0.75 electrons, and the two across it 0.88 each on average; Ga2's p orbital along the axis of Vzz holds 0.77 electrons, and the two across it 0.83 each on average. These counts move charge from anions to cations, so they compare only between sites with like neighbours, and to about 0.03 electron. In our tests an imbalance of under 0.2 electron followed the gradient poorly.", "At Mg and Zn, a coarser mesh of k-points may change the gradient by up to a quarter, or by 0.04 × 10²¹ V/m² where it is small."]}, "run_times": {"this_property": ["r²SCAN single point with electric field gradients, 2 runs (15 atoms): 21 s (7×7×7 k-mesh) and 27 s (9×9×9 k-mesh) on 16 vCPUs (Intel Xeon).", "r²SCAN single point (15 atoms, 7×7×7 k-mesh): 25 s on 16 vCPUs (Intel Xeon).", "Together these used 19 vCPU-minutes."]}}